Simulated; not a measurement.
{"material": "amorphous Al₀.₇Sc₀.₃O₁.₅ on monolayer MoTe₂", "family": "amorphous insulators on monolayer channels", "design": {"channel": "MoTe2", "host": "Al", "guest": "Sc", "share": 0.3, "nitrogen": 0}, "what": "one periodic stack of amorphous Al₀.₇Sc₀.₃O₁.₅ and monolayer MoTe₂, with two interfaces", "formula": "Al45Mo12Sc19H8O100Te24", "method": "A stack is periodic, with one perfect trigonal prismatic sheet of 12 formula units between the two faces of a film of the insulator. The film was melted and quenched alone by the learned potential PET-MAD, with every mass set to 25 u, and four hydrogens on each face, which extra anions balance (two H₂O in an oxide). Restraints kept it within 21 Å, the anions apart, and each hydrogen on an anion near its face. That potential, with D3's dispersion, laid the sheet on the film and set the stack's height. Then r²SCAN+rVV10 relaxed its atoms for up to about eight steps at Γ, and r²SCAN at one other k-point lined up the sheet and the film's middle by the potentials at their atoms. The insulator's edges are medians over 6 cells of the glass alone, which PET-MAD quenched and r²SCAN relaxed. They are from PBE0 with 1/ε∞ of exact exchange, in one snapshot of PET-MAD's zero-point and 300 K vibrations. The sheet is cut from the 2H crystal, as r²SCAN+rVV10 relaxes that. Its edges are the free sheet's in HSE06, each moved as spin–orbit coupling moves r²SCAN's. The code is our DFT code, but for the crystal, the spin–orbit shifts and the glass's ε∞, which are VASP's.", "check_against_measurements": {"summary": "This method failed its check, against 20 barriers for holes by photoemission on MoS₂ and WS₂ of one or more layers. A change of insulator was 1.31 eV off (root mean square), where 0.5 was allowed and predicting no change gives 1.28. The values were 1.0 eV off, and the worst, one each of TiO₂ and ZnO, 2.5 eV. Three changes of channel on silica were 0.95 eV off, against 0.57. Six conduction edges by internal photoemission were from 0.4 eV too low to 1.4 eV too high. These figures are from before hydrogen was tethered to the anions in the melt. The channel's gap, which the barrier for electrons subtracts, is unchecked, as are the density, the permittivity and the bonds.", "properties": {}}, "caveats": ["The barriers rest on the dipoles of the film's faces, which the potential and the assumed amount of hydrogen set, and the standard errors leave that out. The potential feels no long-range field, and nothing keeps a film unpolarised. So a stack's barriers are for the film's middle, between faces whose own can differ by 2 eV. An insulator that is grown on a sheet may meet it quite differently, and its screening of the sheet's gap isn't included.", "A stack has a gap if r²SCAN gives it over 0.3 eV at its one k-point. The others are averaged in, and the mean is unsound if they are the majority.", "By our own rule, a cell is partly crystallised if its cations' strongest Bragg peak is over half a perfect crystal's. Glassy ones have 0.15 to 0.4 of it, and some lie between.", "The hybrid's gaps of these glasses can miss those of real films by about 2 eV either way. Silica's is 9.9 eV against a measured 8.9 (Afanas'ev and Stesmans, 2000).", "The quick quench leaves defects in some films, such as molecules of water, or silicon with under four anions."], "this_stack": {"electron_barrier_ev": 1.48, "hole_barrier_ev": 3.925, "r2scan_gap_at_one_k_point_ev": 1.519}, "mean_of_all_stacks": {"electron_barrier_ev": 1.855, "hole_barrier_ev": 3.55, "percent_with_a_gap": 100.0}, "partly_crystallised": false, "strongest_bragg_peak_of_the_cations": 0.29, "closest_pair_across_without_hydrogen": {"atoms": "Te–O", "angstrom": 3.02}, "hydrogens_on_no_anion": 0, "quench_ps": 13.8, "structure_from_learned_potential": {"lattice_angstrom": [[12.271, 0.0, 0.0], [-6.135, 10.627, 0.0], [0.0, 0.0, 25.257]], "sites_fractional": [["Mo", 0.1913, 0.6721, 0.061], ["Te", 0.8582, 0.3393, 0.9886], ["Te", 0.8582, 0.3417, 0.1308], ["Mo", 0.3578, 0.0052, 0.0591], ["Te", 0.0278, 0.6741, 0.9879], ["Te", 0.0242, 0.6743, 0.1309], ["Mo", 0.1916, 0.1739, 0.059], ["Te", 0.8596, 0.8413, 0.9876], ["Te", 0.8594, 0.8403, 0.1307], ["Mo", 0.358, 0.5062, 0.0603], ["Te", 0.0243, 0.1737, 0.9884], ["Te", 0.0258, 0.1735, 0.131], ["Mo", 0.5259, 0.8391, 0.0621], ["Te", 0.1917, 0.5067, 0.9893], ["Te", 0.1915, 0.5054, 0.132], ["Mo", 0.5241, 0.3397, 0.0588], ["Te", 0.1916, 0.0064, 0.988], ["Te", 0.1922, 0.0074, 0.1299], ["Mo", 0.6934, 0.6755, 0.0589], ["Te", 0.3577, 0.3406, 0.9881], ["Te", 0.3576, 0.3385, 0.1303], ["Mo", 0.859, 0.0066, 0.0599], ["Te", 0.5241, 0.6735, 0.9891], ["Te", 0.5263, 0.6715, 0.1318], ["Mo", 0.6917, 0.1737, 0.0601], ["Te", 0.3598, 0.8357, 0.991], ["Te", 0.3578, 0.8403, 0.1319], ["Mo", 0.8602, 0.508, 0.0588], ["Te", 0.525, 0.1723, 0.9882], ["Te", 0.5231, 0.1723, 0.1298], ["Mo", 0.0252, 0.8404, 0.0591], ["Te", 0.6923, 0.5072, 0.988], ["Te", 0.693, 0.5083, 0.1287], ["Mo", 0.0249, 0.3404, 0.0601], ["Te", 0.6902, 0.0052, 0.9899], ["Te", 0.6935, 0.0083, 0.1318], ["Al", 0.6329, 0.8849, 0.3925], ["O", 0.9191, 0.1831, 0.366], ["O", 0.1423, 0.1555, 0.7716], ["O", 0.8922, 0.7884, 0.3448], ["Sc", 0.1569, 0.3935, 0.6246], ["Sc", 0.945, 0.7349, 0.4163], ["O", 0.5037, 0.7812, 0.6031], ["O", 0.1387, 0.0355, 0.5493], ["O", 0.6546, 0.3511, 0.5721], ["Al", 0.2912, 0.4604, 0.5234], ["Sc", 0.0669, 0.1708, 0.5396], ["Al", 0.9238, 0.099, 0.6597], ["Sc", 0.2127, 0.1673, 0.6938], ["O", 0.4354, 0.9222, 0.5094], ["Al", 0.1974, 0.8995, 0.8451], ["O", 0.7185, 0.8486, 0.7558], ["O", 0.9035, 0.4426, 0.5321], ["O", 0.7455, 0.2839, 0.3515], ["O", 0.8091, 0.7474, 0.6861], ["Al", 0.8174, 0.4736, 0.5762], ["Al", 0.806, 0.6335, 0.3201], ["Al", 0.439, 0.5216, 0.6862], ["O", 0.2555, 0.3324, 0.5669], ["O", 0.2058, 0.0485, 0.8361], ["Al", 0.2549, 0.2945, 0.4261], ["O", 0.5586, 0.1722, 0.4896], ["O", 0.3229, 0.4362, 0.4587], ["O", 0.0431, 0.8021, 0.4975], ["Sc", 0.2445, 0.845, 0.4903], ["O", 0.3844, 0.3414, 0.8265], ["O", 0.483, 0.1495, 0.3709], ["Al", 0.2875, 0.1945, 0.8036], ["O", 0.8665, 0.3642, 0.7741], ["O", 0.0656, 0.4314, 0.6801], ["Al", 0.7501, 0.6549, 0.5291], ["O", 0.0471, 0.662, 0.707], ["Al", 0.1549, 0.7623, 0.6519], ["Al", 0.1569, 0.0186, 0.2932], ["Sc", 0.8774, 0.3954, 0.2998], ["O", 0.5555, 0.6973, 0.6917], ["O", 0.6771, 0.7238, 0.562], ["O", 0.2769, 0.0261, 0.4581], ["Al", 0.2629, 0.7372, 0.7572], ["Sc", 0.4294, 0.6195, 0.4311], ["O", 0.1472, 0.4474, 0.5434], ["O", 0.0336, 0.476, 0.3334], ["O", 0.3647, 0.5616, 0.2971], ["Sc", 0.4025, 0.3235, 0.596], ["Sc", 0.5299, 0.6135, 0.3227], ["O", 0.553, 0.5702, 0.399], ["O", 0.1314, 0.6566, 0.5057], ["Al", 0.7076, 0.6064, 0.728], ["O", 0.2704, 0.6062, 0.3936], ["O", 0.1876, 0.1796, 0.4752], ["O", 0.4282, 0.7908, 0.7726], ["O", 0.0716, 0.904, 0.2469], ["Al", 0.8189, 0.0192, 0.4914], ["O", 0.1719, 0.5766, 0.7773], ["O", 0.0628, 0.6209, 0.6115], ["O", 0.6944, 0.0465, 0.7821], ["Sc", 0.8902, 0.946, 0.3663], ["Al", 0.745, 0.4012, 0.7627], ["Al", 0.9959, 0.2778, 0.424], ["Al", 0.6351, 0.4442, 0.2698], ["Al", 0.0652, 0.2198, 0.3309], ["Al", 0.0179, 0.1799, 0.7823], ["O", 0.5668, 0.0897, 0.6022], ["Sc", 0.9972, 0.7089, 0.7789], ["O", 0.4762, 0.0519, 0.7683], ["O", 0.195, 0.8143, 0.7889], ["O", 0.4735, 0.5065, 0.6166], ["Al", 0.4271, 0.7519, 0.6682], ["Sc", 0.7467, 0.1129, 0.3352], ["O", 0.6473, 0.8415, 0.8486], ["O", 0.1006, 0.298, 0.2718], ["O", 0.022, 0.4194, 0.8808], ["Al", 0.5328, 0.9538, 0.7544], ["O", 0.2804, 0.7681, 0.312], ["Al", 0.0366, 0.9649, 0.8144], ["O", 0.1365, 0.2996, 0.3909], ["Sc", 0.6848, 0.2563, 0.6354], ["O", 0.029, 0.8318, 0.8493], ["O", 0.035, 0.4345, 0.4411], ["Al", 0.2158, 0.9915, 0.6006], ["Al", 0.9935, 0.5224, 0.6672], ["O", 0.3069, 0.1434, 0.2792], ["O", 0.7918, 0.5681, 0.3836], ["Al", 0.524, 0.647, 0.5825], ["O", 0.6658, 0.6002, 0.2844], ["Sc", 0.7931, 0.1984, 0.7342], ["Al", 0.0217, 0.4526, 0.8128], ["O", 0.2586, 0.347, 0.6813], ["Sc", 0.5288, 0.8317, 0.5218], ["O", 0.1906, 0.9485, 0.3513], ["Al", 0.0229, 0.9343, 0.4994], ["O", 0.3605, 0.1888, 0.7429], ["Sc", 0.6538, 0.9911, 0.6198], ["O", 0.0175, 0.2104, 0.6104], ["Sc", 0.2115, 0.4604, 0.7388], ["O", 0.548, 0.7952, 0.4505], ["O", 0.8016, 0.5057, 0.2795], ["Al", 0.5053, 0.4401, 0.7833], ["O", 0.9237, 0.1477, 0.7264], ["O", 0.5495, 0.9149, 0.6878], ["Al", 0.6228, 0.3025, 0.3749], ["Al", 0.5844, 0.3336, 0.5032], ["O", 0.028, 0.9486, 0.4275], ["Al", 0.9807, 0.879, 0.688], ["O", 0.6372, 0.505, 0.5053], ["Al", 0.0423, 0.6977, 0.5529], ["O", 0.7835, 0.9443, 0.4296], ["Sc", 0.4783, 0.0352, 0.428], ["O", 0.3996, 0.522, 0.7588], ["O", 0.0742, 0.3383, 0.7919], ["O", 0.7988, 0.7021, 0.4627], ["O", 0.9446, 0.1838, 0.4817], ["Al", 0.5084, 0.2003, 0.7534], ["O", 0.6935, 0.9873, 0.5356], ["O", 0.4212, 0.6159, 0.5256], ["O", 0.9286, 0.0341, 0.8212], ["O", 0.8136, 0.5601, 0.7483], ["O", 0.7398, 0.942, 0.3323], ["O", 0.8687, 0.6363, 0.5645], ["O", 0.8377, 0.4351, 0.6429], ["O", 0.1195, 0.8914, 0.6586], ["O", 0.0256, 0.0357, 0.6719], ["Al", 0.2237, 0.8211, 0.3619], ["O", 0.2952, 0.2053, 0.384], ["O", 0.2983, 0.1517, 0.6313], ["Al", 0.6706, 0.5436, 0.433], ["O", 0.9948, 0.8735, 0.756], ["O", 0.5426, 0.3515, 0.2193], ["O", 0.5064, 0.7506, 0.3553], ["O", 0.2914, 0.7744, 0.6854], ["O", 0.3255, 0.5779, 0.6681], ["O", 0.923, 0.9837, 0.5249], ["O", 0.6133, 0.0192, 0.3919], ["O", 0.3472, 0.0546, 0.5551], ["O", 0.058, 0.0716, 0.326], ["Al", 0.7149, 0.8215, 0.6881], ["Sc", 0.5417, 0.7032, 0.7823], ["Al", 0.1897, 0.0414, 0.4063], ["Al", 0.3432, 0.6761, 0.3307], ["Al", 0.4915, 0.0688, 0.5427], ["O", 0.3079, 0.9111, 0.8895], ["Al", 0.7627, 0.9572, 0.8058], ["Al", 0.4, 0.2079, 0.3336], ["O", 0.6315, 0.6044, 0.7909], ["O", 0.0836, 0.6926, 0.3925], ["O", 0.6569, 0.2642, 0.7147], ["O", 0.4231, 0.2824, 0.5218], ["O", 0.7862, 0.9516, 0.6471], ["Al", 0.05, 0.4904, 0.5082], ["O", 0.5544, 0.4726, 0.7092], ["O", 0.827, 0.2215, 0.2656], ["O", 0.5482, 0.3535, 0.3256], ["O", 0.3242, 0.866, 0.4171], ["Al", 0.1066, 0.5565, 0.3905], ["O", 0.9736, 0.5703, 0.8306], ["O", 0.6167, 0.3731, 0.433], ["O", 0.7783, 0.1634, 0.655], ["Al", 0.2901, 0.1301, 0.5099], ["O", 0.5933, 0.3472, 0.7906], ["O", 0.1874, 0.8348, 0.5802], ["H", 0.1662, 0.3854, 0.2726], ["H", 0.1085, 0.856, 0.2341], ["H", 0.4639, 0.2795, 0.2307], ["H", 0.8955, 0.2192, 0.2476], ["H", 0.6167, 0.8587, 0.8807], ["H", 0.9822, 0.5857, 0.8681], ["H", 0.0543, 0.3652, 0.8885], ["H", 0.3721, 0.9947, 0.8986]]}, "structure_after_r2scan": {"lattice_angstrom": [[12.271, 0.0, 0.0], [-6.135, 10.627, 0.0], [0.0, 0.0, 25.257]], "sites_fractional": [["Mo", 0.2068, 0.6537, 0.0547], ["Te", 0.8705, 0.3159, 0.9833], ["Te", 0.8731, 0.3204, 0.1259], ["Mo", 0.3758, 0.9839, 0.0541], ["Te", 0.0415, 0.6528, 0.9821], ["Te", 0.0394, 0.652, 0.1259], ["Mo", 0.2049, 0.1554, 0.0547], ["Te", 0.8734, 0.8201, 0.982], ["Te", 0.8727, 0.8185, 0.126], ["Mo", 0.3759, 0.4854, 0.0553], ["Te", 0.0396, 0.1529, 0.9824], ["Te", 0.0394, 0.1521, 0.1271], ["Mo", 0.5378, 0.8152, 0.0559], ["Te", 0.2082, 0.4852, 0.9851], ["Te", 0.2062, 0.485, 0.1255], ["Mo", 0.5373, 0.3165, 0.0543], ["Te", 0.2055, 0.9865, 0.9851], ["Te", 0.2068, 0.9852, 0.1236], ["Mo", 0.7071, 0.6557, 0.0536], ["Te", 0.3725, 0.3191, 0.9829], ["Te", 0.3723, 0.3179, 0.126], ["Mo", 0.8766, 0.9862, 0.0546], ["Te", 0.5386, 0.6517, 0.9831], ["Te", 0.5414, 0.651, 0.127], ["Mo", 0.7046, 0.1534, 0.0555], ["Te", 0.3749, 0.8164, 0.9835], ["Te", 0.3727, 0.8182, 0.1268], ["Mo", 0.8765, 0.4863, 0.0534], ["Te", 0.5397, 0.1518, 0.9829], ["Te", 0.5378, 0.1515, 0.1263], ["Mo", 0.0361, 0.8156, 0.054], ["Te", 0.7064, 0.4856, 0.9833], ["Te", 0.7087, 0.4876, 0.123], ["Mo", 0.0373, 0.316, 0.0547], ["Te", 0.7056, 0.985, 0.9855], ["Te", 0.7075, 0.9857, 0.1256], ["Al", 0.6289, 0.8877, 0.3941], ["O", 0.913, 0.1873, 0.3672], ["O", 0.154, 0.1944, 0.7687], ["O", 0.8884, 0.7914, 0.347], ["Sc", 0.1585, 0.4016, 0.6254], ["Sc", 0.9421, 0.7368, 0.4179], ["O", 0.4985, 0.7863, 0.6052], ["O", 0.1337, 0.0359, 0.5506], ["O", 0.6664, 0.3575, 0.5695], ["Al", 0.2858, 0.4642, 0.5232], ["Sc", 0.0628, 0.1731, 0.5409], ["Al", 0.9186, 0.1047, 0.6618], ["Sc", 0.2082, 0.1686, 0.6943], ["O", 0.4402, 0.93, 0.5101], ["Al", 0.1991, 0.9083, 0.8435], ["O", 0.7118, 0.8527, 0.7582], ["O", 0.9278, 0.5091, 0.5303], ["O", 0.7431, 0.2889, 0.3537], ["O", 0.8015, 0.752, 0.6879], ["Al", 0.8174, 0.4909, 0.5783], ["Al", 0.8048, 0.6371, 0.3216], ["Al", 0.4341, 0.5237, 0.6876], ["O", 0.2508, 0.3387, 0.5676], ["O", 0.1908, 0.0509, 0.8313], ["Al", 0.2502, 0.2979, 0.4276], ["O", 0.5533, 0.1781, 0.491], ["O", 0.3216, 0.4411, 0.4593], ["O", 0.0388, 0.7996, 0.4983], ["Sc", 0.2482, 0.8581, 0.4953], ["O", 0.386, 0.3453, 0.829], ["O", 0.481, 0.1569, 0.3725], ["Al", 0.283, 0.2027, 0.8035], ["O", 0.862, 0.3691, 0.7751], ["O", 0.0629, 0.4292, 0.6828], ["Al", 0.744, 0.6637, 0.5313], ["O", 0.0449, 0.6623, 0.7083], ["Al", 0.1499, 0.7644, 0.6526], ["Al", 0.1522, 0.0227, 0.2948], ["Sc", 0.8733, 0.3947, 0.2993], ["O", 0.549, 0.7007, 0.6947], ["O", 0.6654, 0.7353, 0.5579], ["O", 0.2749, 0.0345, 0.459], ["Al", 0.258, 0.7389, 0.7573], ["Sc", 0.4258, 0.6232, 0.4308], ["O", 0.1393, 0.4477, 0.5432], ["O", 0.0282, 0.472, 0.3342], ["O", 0.3643, 0.5644, 0.2992], ["Sc", 0.3907, 0.329, 0.6017], ["Sc", 0.5309, 0.6198, 0.3229], ["O", 0.5532, 0.5776, 0.4001], ["O", 0.1536, 0.6716, 0.5063], ["Al", 0.703, 0.6105, 0.7288], ["O", 0.2652, 0.607, 0.3939], ["O", 0.1867, 0.1882, 0.4789], ["O", 0.4231, 0.7919, 0.773], ["O", 0.0584, 0.9105, 0.2498], ["Al", 0.8159, 0.0227, 0.4928], ["O", 0.1683, 0.5778, 0.7777], ["O", 0.0666, 0.6214, 0.6133], ["O", 0.6904, 0.0496, 0.7848], ["Sc", 0.8868, 0.9492, 0.368], ["Al", 0.7421, 0.4062, 0.7628], ["Al", 0.9893, 0.2812, 0.4252], ["Al", 0.6357, 0.4472, 0.2704], ["Al", 0.0604, 0.2243, 0.3327], ["Al", 0.014, 0.1842, 0.7845], ["O", 0.5649, 0.0966, 0.6036], ["Sc", 0.9934, 0.7101, 0.7798], ["O", 0.475, 0.0571, 0.7665], ["O", 0.1902, 0.8164, 0.7883], ["O", 0.4759, 0.5154, 0.6179], ["Al", 0.4234, 0.7547, 0.6707], ["Sc", 0.7386, 0.1142, 0.3365], ["O", 0.6425, 0.8415, 0.8505], ["O", 0.0995, 0.3002, 0.2735], ["O", 0.0301, 0.4381, 0.8827], ["Al", 0.5293, 0.956, 0.7565], ["O", 0.2768, 0.77, 0.3142], ["Al", 0.0211, 0.9536, 0.8192], ["O", 0.1299, 0.3019, 0.3936], ["Sc", 0.6885, 0.2624, 0.6349], ["O", 0.0293, 0.8298, 0.8517], ["O", 0.0293, 0.4391, 0.442], ["Al", 0.2091, 0.9905, 0.602], ["Al", 0.9949, 0.5239, 0.6687], ["O", 0.3028, 0.146, 0.2815], ["O", 0.7882, 0.5722, 0.3857], ["Al", 0.5167, 0.6519, 0.5833], ["O", 0.6652, 0.6027, 0.2853], ["Sc", 0.7881, 0.2013, 0.7362], ["Al", 0.0171, 0.4578, 0.8146], ["O", 0.2705, 0.353, 0.6766], ["Sc", 0.5304, 0.8355, 0.5229], ["O", 0.1848, 0.9501, 0.3529], ["Al", 0.017, 0.9318, 0.5015], ["O", 0.358, 0.1939, 0.7434], ["Sc", 0.6487, 0.9939, 0.6211], ["O", 0.0187, 0.2151, 0.6132], ["Sc", 0.205, 0.4561, 0.7426], ["O", 0.5444, 0.7972, 0.4517], ["O", 0.8017, 0.5089, 0.2826], ["Al", 0.5034, 0.443, 0.7847], ["O", 0.9182, 0.1509, 0.729], ["O", 0.5493, 0.9186, 0.69], ["Al", 0.621, 0.3101, 0.3764], ["Al", 0.5805, 0.3398, 0.5053], ["O", 0.0249, 0.9518, 0.4301], ["Al", 0.9734, 0.8815, 0.6902], ["O", 0.632, 0.5114, 0.508], ["Al", 0.0362, 0.6887, 0.5516], ["O", 0.779, 0.9472, 0.4316], ["Sc", 0.4732, 0.0396, 0.4292], ["O", 0.3939, 0.5221, 0.7604], ["O", 0.0621, 0.3407, 0.7953], ["O", 0.7966, 0.7072, 0.465], ["O", 0.9395, 0.1883, 0.4835], ["Al", 0.5058, 0.2051, 0.7533], ["O", 0.6928, 0.9942, 0.5378], ["O", 0.4121, 0.6193, 0.5278], ["O", 0.9272, 0.0353, 0.8218], ["O", 0.8099, 0.5645, 0.7479], ["O", 0.7353, 0.9441, 0.3344], ["O", 0.8591, 0.6515, 0.572], ["O", 0.8414, 0.4399, 0.6417], ["O", 0.1132, 0.8936, 0.6616], ["O", 0.0197, 0.0392, 0.6755], ["Al", 0.2191, 0.8237, 0.3635], ["O", 0.2914, 0.2096, 0.3858], ["O", 0.2929, 0.15, 0.6315], ["Al", 0.6682, 0.5499, 0.4352], ["O", 0.984, 0.8722, 0.7586], ["O", 0.5552, 0.3495, 0.2193], ["O", 0.5023, 0.754, 0.3569], ["O", 0.2886, 0.7788, 0.6861], ["O", 0.3203, 0.5796, 0.6696], ["O", 0.9204, 0.9871, 0.526], ["O", 0.6079, 0.0215, 0.3937], ["O", 0.3381, 0.0457, 0.5544], ["O", 0.0557, 0.0763, 0.3306], ["Al", 0.7077, 0.8268, 0.6905], ["Sc", 0.5369, 0.7051, 0.7852], ["Al", 0.185, 0.0443, 0.4069], ["Al", 0.3403, 0.6786, 0.3315], ["Al", 0.4894, 0.0741, 0.5439], ["O", 0.3237, 0.9293, 0.8809], ["Al", 0.7577, 0.9599, 0.8089], ["Al", 0.3973, 0.2141, 0.3348], ["O", 0.6281, 0.6074, 0.7918], ["O", 0.0778, 0.6924, 0.3922], ["O", 0.6555, 0.2706, 0.714], ["O", 0.4207, 0.2827, 0.5291], ["O", 0.7816, 0.9558, 0.649], ["Al", 0.0597, 0.5076, 0.5064], ["O", 0.5505, 0.4761, 0.7102], ["O", 0.8055, 0.2151, 0.2662], ["O", 0.5459, 0.3598, 0.3268], ["O", 0.3183, 0.8714, 0.4193], ["Al", 0.102, 0.5583, 0.3897], ["O", 0.9671, 0.5733, 0.8317], ["O", 0.6128, 0.3791, 0.4351], ["O", 0.7791, 0.168, 0.6559], ["Al", 0.2867, 0.1339, 0.5124], ["O", 0.5912, 0.3507, 0.7907], ["O", 0.1762, 0.8335, 0.5824], ["H", 0.1658, 0.3872, 0.2727], ["H", 0.0959, 0.8953, 0.2194], ["H", 0.4732, 0.2791, 0.2278], ["H", 0.8494, 0.1989, 0.2384], ["H", 0.6196, 0.8511, 0.8859], ["H", 0.9818, 0.5934, 0.8689], ["H", 0.0705, 0.3902, 0.8906], ["H", 0.3842, 0.0096, 0.8951]]}, "definitions": "The barrier for holes is the channel's valence edge less the insulator's, and that for electrons is the insulator's conduction edge less the channel's. By our own rule, the glass's valence edge passes over one filled level for every 20 anions, which in oxides usually puts it 0.2 to 0.7 eV under the highest, and with nitrogen can put it further. Its conduction edge passes over up to as many empty levels that are spread over fewer than ten atoms.", "run_times": ["r²SCAN and HSE06 on the channel in our DFT code, 2 runs (3 to 12 atoms): 17 to 235 s each on 16 vCPUs (AMD EPYC, Intel Xeon).", "melt, quench and vibrations of the glass with PET-MAD, 6 runs (115 atoms): 1,125 to 2,298 s each on 4 vCPUs (AMD EPYC, Intel Xeon).", "r²SCAN relaxation of the glass in our DFT code, 6 runs (115 atoms): 76 to 217 s each on 16 vCPUs (AMD EPYC, Intel Xeon).", "levels of the glass in our DFT code, once with HSE06 and twice with dielectric-dependent PBE0, 6 runs (115 atoms): 185 to 466 s each on 16 vCPUs (AMD EPYC, Intel Xeon).", "melt and quench of the film with PET-MAD, 16 runs (172 atoms): 2,615 to 3,579 s each on 4 vCPUs (AMD EPYC).", "relaxation of the sheet on the film with PET-MAD and D3, 16 runs (208 atoms): 387 to 1,013 s each on 4 vCPUs (AMD EPYC, Intel Xeon).", "r²SCAN+rVV10 relaxation of the stack in our DFT code, 16 runs (208 atoms): 104 to 449 s each on 16 vCPUs (AMD EPYC, Intel Xeon)."]}